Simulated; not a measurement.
{"formula": "C13H11Cl2NO2S", "space_group": "P-1", "property": "refractive index and optical absorption", "method": {"name": "r²SCAN+rVV10 by independent particles, moved to HSE06's gap, without excitons, local fields, phonons or spin–orbit coupling", "program": "dft", "known_error": "In our tests on three crystals of molecules or rare-gas atoms the refractive index was 6 to 9% too high, partly because their relaxed cells are denser than the measured ones."}, "notes": ["Local fields, which are strong in a molecule or a molecular ion, would lower the index most along its bonds, and can halve the birefringence, though they hardly changed a carbonate's.", "The onsets rest on HSE06's gap, which is too narrow in such crystals, and leave out excitons, which lower a real edge and so take back much of that error, or reverse it. In our two tests, that gap lay 0.3 and 0.4 eV above the measured edge of absorption.", "Coordinates of k are in the reciprocal axes of the conventional cell.", "The remaining notes are on the crystal's structure and ground state.", "In a crystal of molecules, the gap in r²SCAN+rVV10 was typically 35 to 45% narrower than by G₀W₀ in our tests."], "structure": {"cell": {"a": 8.004, "b": 7.899, "c": 10.635, "alpha": 94.51, "beta": 97.1, "gamma": 106.05}, "sites": [["C", "2i", 0.0503, 0.2869, 0.048], ["C", "2i", 0.0639, 0.4537, 0.2469], ["C", "2i", 0.1173, 0.5725, 0.7777], ["C", "2i", 0.13, 0.7408, 0.9769], ["C", "2i", 0.1501, 0.3852, 0.1594], ["C", "2i", 0.2188, 0.6708, 0.8912], ["C", "2i", 0.2581, 0.0948, 0.3566], ["C", "2i", 0.2682, 0.9278, 0.313], ["C", "2i", 0.4169, 0.9618, 0.6531], ["C", "2i", 0.4129, 0.7028, 0.9278], ["C", "2i", 0.4254, 0.7937, 0.6079], ["C", "2i", 0.4104, 0.2325, 0.3972], ["C", "2i", 0.431, 0.8984, 0.3088], ["H", "2i", 0.1386, 0.5268, 0.336], ["H", "2i", 0.1321, 0.1178, 0.3627], ["H", "2i", 0.1636, 0.6875, 0.5289], ["H", "2i", 0.1487, 0.8197, 0.284], ["H", "2i", 0.2036, 0.819, 0.0647], ["H", "2i", 0.2909, 0.4061, 0.1786], ["H", "2i", 0.4045, 0.3619, 0.4346], ["H", "2i", 0.4437, 0.5778, 0.9368], ["H", "2i", 0.4426, 0.7688, 0.2772], ["H", "2i", 0.4582, 0.7866, 0.0189], ["H", "2i", 0.4884, 0.7672, 0.8572], ["O", "2i", 0.074, 0.3535, 0.5724], ["O", "2i", 0.3697, 0.4491, 0.706], ["N", "2i", 0.2717, 0.6512, 0.5643], ["S", "2i", 0.2123, 0.4881, 0.6541], ["Cl", "2i", 0.1501, 0.1952, 0.9363], ["Cl", "2i", 0.2142, 0.9966, 0.6611]], "relaxed_in": "r²SCAN+rVV10", "starting_structure": "a measured one from the Crystallography Open Database"}, "values": {"refractive_index_at_long_wavelengths": 1.8, "electronic_permittivity": 3.25, "refractive_index_at_589_nm": 1.85, "refractive_index_at_589_nm_by_polarisation": {"at 41° from c": 1.64, "at 53° from b": 1.89, "at 15° from a": 2.01}, "birefringence_at_long_wavelengths": 0.332, "birefringence_at_589_nm": 0.372, "abbe_number": 23, "onset_of_direct_absorption_at_1_per_μm_eV": 4.32, "onset_above_band_gap_eV": 0.05, "onset_of_direct_absorption_at_10_per_μm_eV": 4.69, "direct_absorption_at_589_nm_per_μm": 0, "efficiency_of_an_ideal_solar_cell_0.5_μm_thick_by_direct_absorption_percent": 0.0}, "ground_state": {"method": "r²SCAN+rVV10", "program": "dft", "energy_above_hull_meV_per_atom": 275, "magnetic_order": "none"}, "notes_on_the_results": {"notes": ["Every transition is moved up by 0.77 eV, which makes the least direct gap 4.31 eV, as in HSE06. The band gap in HSE06 is 4.27 eV, and without phonons nothing is absorbed between the two.", "The transition across r²SCAN+rVV10's least direct gap, at the zone-boundary point k = (−0.5, 0.5, 0.5), is weak: its Kane energy 2|p|²/m is 0.24 eV, as a mean over polarisations. The first transition at that point whose mean Kane energy is 1 eV or more lies 0.64 eV higher.", "Some polarisation reaches 1 per μm at 4.31 eV, and at 4.89 eV all of them do, a spread of 0.58 eV. The first polarisation lies at 36° from c and the last at 14° from b, 40° apart.", "Up to 11 eV, the mean ε₂, smoothed by 0.1 eV, has peaks of 4.9 at 5.5 eV and 1.1 at 8.5 eV.", "The remaining notes are on the crystal's structure and ground state.", "Its volume ends 6% smaller than in the measured structure from which it began. The calculation leaves out thermal and zero-point expansion."]}, "run_times": {"this_property": ["HSE06 single point with band energies (60 atoms, 8 k-points, bands at 4 k-points): 48 s on 16 vCPUs (Intel Xeon).", "r²SCAN+rVV10 single point with independent-particle optics (60 atoms, 36 k-points, 250 bands, k·p interpolation between the k-points): 43 s on 16 vCPUs (AMD EPYC).", "r²SCAN+rVV10 single point with independent-particle optics (60 atoms, 36 k-points, 1 k-point for the optics, 93 empty bands): 30 s on 16 vCPUs (AMD EPYC).", "Together these used 32 vCPU-minutes."]}}